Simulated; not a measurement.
{"series": "surface segregation, as the strain changes (dopant: Ge; crystal: Si; face: (001)-2×1; cover: none)", "what_changes": "the strain", "about": "These values are gathered from the members' own records, and the series may have further members that aren't given here. A pair of members is compared in the methods that have both. The methods disagree on it if two put it in opposite orders, each by more than any stated margin, and it's otherwise too close to tell if one is within that margin. Signs are counted likewise. A percentage is null where the mean size is within the margin. Agreement between methods doesn't show that they're right.", "quantities": [{"quantity": "the segregation energy from a deep layer to the lowest site in the outermost layer of the atoms that it replaces, with any cover left in place, in eV", "methods_and_checks": ["Plane-wave PAW DFT on slabs in the DFT code, with no zero-point terms. The structures were relaxed with r²SCAN+rVV10, and any other method is a single point on those. This sort of step missed our check against measurements. Against 6 measured segregation enthalpies on Si(001) and Ge(001), r²SCAN+rVV10 was off by 0.29 eV on average (53% of their mean size), and too low in 4. On the same structures the error was 0.30 eV (53%) in HSE06-D3(BJ), 0.26 eV (47%) in rev-vdW-DF2, 0.28 eV (51%) in RPBE. Of 9 differences over 0.3 eV between those cases, r²SCAN+rVV10 had the right sign in 8, and was off by 0.39 eV (72%) on average. The references are all one laboratory's, from growth that may not have reached equilibrium, and no compound was checked. RPBE has no dispersion term, so can put a state that dispersion binds, as it does a large adsorbed molecule, far too high. The methods' agreement is therefore also counted without it. "], "members": [{"member": "strained by −3.0% in its plane", "r²SCAN+rVV10": -0.37, "HSE06-D3(BJ)": -0.37, "rev-vdW-DF2": -0.45, "RPBE": -0.47}, {"member": "strained by −1.5% in its plane", "r²SCAN+rVV10": -0.36, "HSE06-D3(BJ)": -0.35, "rev-vdW-DF2": -0.43, "RPBE": -0.45}, {"member": "none", "r²SCAN+rVV10": -0.34, "HSE06-D3(BJ)": -0.33, "rev-vdW-DF2": -0.41, "RPBE": -0.43}, {"member": "strained by +1.5% in its plane", "r²SCAN+rVV10": -0.32, "HSE06-D3(BJ)": -0.31, "rev-vdW-DF2": -0.39, "RPBE": -0.41}, {"member": "strained by +3.0% in its plane", "r²SCAN+rVV10": -0.29, "HSE06-D3(BJ)": -0.28, "rev-vdW-DF2": -0.38, "RPBE": -0.4}], "agreement": {"margin": 0.03, "all methods but RPBE": {"on_each_member's_sign": {"agree": 5, "disagree": 0}, "on_each_pair's_order": {"agree": 4, "disagree": 0, "too_close_to_tell": 6}}, "all methods": {"on_each_member's_sign": {"agree": 5, "disagree": 0}, "on_each_pair's_order": {"agree": 4, "disagree": 0, "too_close_to_tell": 6}}, "HSE06-D3(BJ) against r²SCAN+rVV10": {"on_each_member's_sign": {"agree": 5, "disagree": 0}, "on_each_pair's_order": {"agree": 5, "disagree": 0, "too_close_to_tell": 5}, "mean_difference": 0.008, "mean_absolute_difference_as_percent_of_the_mean_size": 2.4, "mean_absolute_difference_in_changes_between_members_as_percent_of_their_mean_size": 10.0}, "rev-vdW-DF2 against r²SCAN+rVV10": {"on_each_member's_sign": {"agree": 5, "disagree": 0}, "on_each_pair's_order": {"agree": 4, "disagree": 0, "too_close_to_tell": 6}, "mean_difference": -0.076, "mean_absolute_difference_as_percent_of_the_mean_size": 22.6, "mean_absolute_difference_in_changes_between_members_as_percent_of_their_mean_size": 25.0}, "RPBE against r²SCAN+rVV10": {"on_each_member's_sign": {"agree": 5, "disagree": 0}, "on_each_pair's_order": {"agree": 4, "disagree": 0, "too_close_to_tell": 6}, "mean_difference": -0.096, "mean_absolute_difference_as_percent_of_the_mean_size": 28.6, "mean_absolute_difference_in_changes_between_members_as_percent_of_their_mean_size": 25.0}}}, {"quantity": "the segregation energy from a deep layer to the lowest site in the second outermost layer of the atoms that it replaces, with any cover left in place, in eV", "methods_and_checks": ["Plane-wave PAW DFT on slabs in the DFT code, with no zero-point terms. The structures were relaxed with r²SCAN+rVV10, and any other method is a single point on those. This sort of step missed our check against measurements. Against 6 measured segregation enthalpies on Si(001) and Ge(001), r²SCAN+rVV10 was off by 0.29 eV on average (53% of their mean size), and too low in 4. On the same structures the error was 0.30 eV (53%) in HSE06-D3(BJ), 0.26 eV (47%) in rev-vdW-DF2, 0.28 eV (51%) in RPBE. Of 9 differences over 0.3 eV between those cases, r²SCAN+rVV10 had the right sign in 8, and was off by 0.39 eV (72%) on average. The references are all one laboratory's, from growth that may not have reached equilibrium, and no compound was checked. RPBE has no dispersion term, so can put a state that dispersion binds, as it does a large adsorbed molecule, far too high. The methods' agreement is therefore also counted without it. "], "members": [{"member": "strained by −3.0% in its plane", "r²SCAN+rVV10": -0.01, "HSE06-D3(BJ)": -0.01, "rev-vdW-DF2": -0.04, "RPBE": -0.04}, {"member": "strained by −1.5% in its plane", "r²SCAN+rVV10": -0.01, "HSE06-D3(BJ)": -0.02, "rev-vdW-DF2": -0.05, "RPBE": -0.04}, {"member": "none", "r²SCAN+rVV10": -0.01, "HSE06-D3(BJ)": -0.02, "rev-vdW-DF2": -0.05, "RPBE": -0.04}, {"member": "strained by +1.5% in its plane", "r²SCAN+rVV10": -0.01, "HSE06-D3(BJ)": -0.02, "rev-vdW-DF2": -0.05, "RPBE": -0.04}, {"member": "strained by +3.0% in its plane", "r²SCAN+rVV10": -0.04, "HSE06-D3(BJ)": 0.0, "rev-vdW-DF2": -0.06, "RPBE": 0.0}], "agreement": {"margin": 0.03, "all methods but RPBE": {"on_each_member's_sign": {"agree": 0, "disagree": 0, "too_close_to_tell": 5}, "on_each_pair's_order": {"agree": 0, "disagree": 0, "too_close_to_tell": 10}}, "all methods": {"on_each_member's_sign": {"agree": 0, "disagree": 0, "too_close_to_tell": 5}, "on_each_pair's_order": {"agree": 0, "disagree": 0, "too_close_to_tell": 10}}, "HSE06-D3(BJ) against r²SCAN+rVV10": {"on_each_member's_sign": {"agree": 0, "disagree": 0, "too_close_to_tell": 5}, "on_each_pair's_order": {"agree": 0, "disagree": 0, "too_close_to_tell": 10}, "mean_difference": 0.002, "mean_absolute_difference_as_percent_of_the_mean_size": null, "mean_absolute_difference_in_changes_between_members_as_percent_of_their_mean_size": null}, "rev-vdW-DF2 against r²SCAN+rVV10": {"on_each_member's_sign": {"agree": 1, "disagree": 0, "too_close_to_tell": 4}, "on_each_pair's_order": {"agree": 0, "disagree": 0, "too_close_to_tell": 10}, "mean_difference": -0.034, "mean_absolute_difference_as_percent_of_the_mean_size": null, "mean_absolute_difference_in_changes_between_members_as_percent_of_their_mean_size": null}, "RPBE against r²SCAN+rVV10": {"on_each_member's_sign": {"agree": 0, "disagree": 0, "too_close_to_tell": 5}, "on_each_pair's_order": {"agree": 0, "disagree": 0, "too_close_to_tell": 10}, "mean_difference": -0.016, "mean_absolute_difference_as_percent_of_the_mean_size": null, "mean_absolute_difference_in_changes_between_members_as_percent_of_their_mean_size": null}}}]}